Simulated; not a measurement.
{"formula": "LaPt3Sn", "space_group": "I4mm", "property": "optical response and colour of a metal", "method": {"name": "r²SCAN", "program": "dft", "known_error": "In our tests on 21 metals, its reflectance near 633 nm missed the measured one by 4 percentage points in the median, but by 19 to 28 in copper, TiN and AuAl₂, and in an earlier test by 38 in VN."}, "notes": ["The spectrum is that of independent particles, without local fields or spin–orbit coupling. The free electrons' damping isn't calculated, but taken as 0.1 eV. The transitions between bands are smeared by 0.1 eV, and their lifetimes, which would smooth peaks and dips, are left out.", "A reflectance is a flat surface's at normal incidence, and the colour is that of its mirror reflection in daylight. They and ε are means over polarisations. The film is free-standing and has that mean ε, and the sunlight is AM1.5G. The sphere is far smaller than the wavelength, and a value for a range is a mean over photon energy.", "r²SCAN misplaces the f levels of La, so the transitions from or to them are unreliable.", "The lowest plasmon is taken as the first energy at which ε₁ rises through zero with an ε₂ under 2, or under 5 if that zero is sharp. The strongest peak of energy loss can lie far higher. Over 8 eV ε₁ often grazes zero, so the plasmon can be many eV wide, and another zero could have counted. Its energy hasn't been tested against measurement."], "structure": {"cell": {"a": 4.201, "c": 11.923}, "sites": [["La", "2a", 0, 0, 0], ["Pt", "2a", 0, 0, 0.4338], ["Pt", "4b", 0, 0.5, 0.284], ["Sn", "2a", 0, 0, 0.6503]], "relaxed_in": "r²SCAN", "starting_structure": "a guess, made by putting other elements into a known structure and scaling its cell"}, "values": {"unscreened_plasma_energy_of_free_electrons_eV": 3.8, "least_unscreened_plasma_energy_over_polarisations_eV": 3.7, "polarisation_of_plasmon_and_onset": "none, as they are those of the mean ε", "lowest_plasmon_eV": 11.9, "interband_onset_eV": null, "reflectance_percent": {"450 nm": 48, "550 nm": 53, "633 nm": 55, "650 nm": 54}, "permittivity_at_633_nm": {"ε1": -0.37, "ε2": 22}, "interband_ε2": {"0.5 eV": 55, "0.75 eV": 37, "1 eV": 35, "1.25 eV": 36, "1.5 eV": 27, "2 eV": 21, "3 eV": 12, "5 eV": 6.4}, "plasmonic_quality_−ε1/ε2_at_633_nm": 0.02, "colour_CIELAB": {"L*": 78, "a*": -1, "b*": 5, "C*": 5}, "sunlight_absorbed_by_an_opaque_piece_percent": 43, "daylight_through_a_10_nm_film_percent": 25, "width_of_hyperbolic_range_eV": 0.0, "absorption_of_a_small_sphere_in_water_um2_per_um3": {"400 to 700 nm": 16, "700 to 1350 nm": 5.3}, "mean_interband_ε2_from_800_to_2500_nm": 36}, "ground_state": {"method": "r²SCAN", "program": "dft", "energy_above_hull_meV_per_atom": 85, "magnetic_order": "none"}, "notes_on_the_results": {"notes": ["The free electrons' plasma energy is 3.80 eV (3.7 across c and 4.0 along c). The mean ε₁ first rises through zero at 0.82 eV, but with an ε₂ of 37 that is too damped to count as a plasmon. The lowest zero that is sharp, or has little loss, is the plasmon at 11.90 eV.", "Up to 8 eV, the mean ε₂ of the transitions between bands has a local peak of 56 at 0.5 eV. It is already over 1 at 0.3 eV, the lowest energy that is looked at, so no onset is given. A clear window, in which it stays under 1 just above the plasmon, is looked for only where the plasmon lies under 5 eV.", "At 633 nm, by axis, ε is −1.2 + 25i across c and 1.3 + 15i along c. Depending on the polarisation, it reflects 58% across c and 48% along c, a contrast of 11 points by the unrounded values.", "Between 0.5 and 5 eV, a small sphere of it in water absorbs with its most prominent peak at 4.92 eV, where its cross-section for each volume is 75 μm² per μm³ and ε is −1.3 + 5.9i for the polarisation that absorbs most. The sphere's plasmon needs ε₁ near −3.5 and a small ε₂.", "From 1.93 eV to 3.72 eV, ε₁ is negative for one polarisation and positive for another, and that is the widest of several such stretches. But to count as hyperbolic it has to be larger in size than ε₂ in both, and no such range is 0.05 eV wide. Within that stretch it comes nearest at 2.45 eV, where ε is −4.8 + 15i across c and 4.5 + 14i along c.", "The remaining notes are on the crystal's structure and ground state.", "Another structure of this formula, one built by analogy with a form of LaPt₃Si, in space group P4mm, lies 40 meV per atom below the crystal."]}, "run_times": {"this_property": ["r²SCAN single point with independent-particle optics (5 atoms, 576 k-points, 99 bands, k·p interpolation between the k-points): 59 s on 4 vCPUs (AMD EPYC)."]}}